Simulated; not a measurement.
{"film": "amorphous Ga–Zn oxide (Ga:Zn = 2:1)", "defect": "one H in an oxygen vacancy", "series": "Single H atoms in oxygen vacancies in amorphous Ga–Zn oxide (Ga:Zn = 2:1), from site to site", "method": "Plane-wave PAW DFT in our DFT code, at the one k-point (¼, ¼, ¼) and at the film's own fixed lattice. r²SCAN found the structures, with the middle of a smooth cutoff at 330 eV in the searches and then at 540 eV. HSE06, DD-PBE0 and HISS are single points at those structures, at 510 eV. DD-PBE0 has 1/ε∞ = 0.313 of exact exchange, by the film's calculated ε∞, and HISS is a double range-separated hybrid. An even number of electrons was relaxed without spin, and then tested for a lower magnetic state in r²SCAN, but in the hybrids only at saddles with a narrow gap. \"HSE06, relaxed\" is no single point, but has each structure converged again in HSE06. At each charge DFT relaxed starting structures about the site, and for a full shell that stayed there a learned potential proposed more. The lowest form at the site was taken, which needn't be the lowest in the cell. Where hops were searched, it then settled, step by step, into any lower minimum that it reaches with its electrons kept, either over less than 0.2 eV or, if that minimum is no hop away, by a way no higher than its lowest hop. Values are for the settled form unless they say otherwise. Only forms with the H on metal were searched, and a hydroxyl beside trapped electrons may lie lower. Further electrons count as the defect's if a metal within 4.2 Å of the H has a good share of them, so their trap may be a new bond beside it. Some starts at −1 moved metals or an O by 1 to 3 Å to make room for one, and how fast such a form arises is unknown. The learned potential followed up only the first round of those starts, and only where that gave a new or lower form. A formation energy has the Fermi level at the conduction edge, counts O from ½O₂ and H from ½H₂ at rest, and has Kumagai and Oba's correction for a charge's images. A level (q/q′) is the Fermi level at which those charges tie. Levels are counted from the same method's conduction edge in the perfect cell, with its atoms at rest, so a negative one is in the gap and a positive one in the band. That edge is at Γ, from a 2×2×2 mesh. Electrons that spread over more than a quarter of the atoms are the band's, and give no value. Atoms' shares and charges, lengths and harmonic wavenumbers are r²SCAN's. A free energy adds the ideal gas and three modes for each atom that comes or goes, and no other change in the film's vibrations or edges. To see whether the glass itself had relaxed, each full shell's form was undone, with any missing O put back in the best of up to 25 holes. A form one hop away wasn't, and may include such a gain. It's the end of one of the lowest few hops, and others may end lower. In, Ga and Zn count as bonded to O within 2.65, 2.35 and 2.5 Å, and to H within 2.45, 2.2 and 2.25. A bond to O is broken or made if it passes that by 0.15 Å on both sides. Coordinates are in Å from the O, the vacant site, the H or the middle of two H.", "film's_making": "The film is modelled by 8 cubic, periodic and stoichiometric cells of 168 atoms, with no surface and no hydrogen of their own. A learned potential cooled each from a melt, at 10 K/ps from 1,900 to 700 K, at no pressure. r²SCAN relaxed the cells to zero pressure, though a cube keeps a shear stress of about 1 GPa, and aged them: it put a vacancy (neutral, and +2) or a proton at each O, or a hydride beside each metal atom, relaxed, undid that and relaxed again, and kept any form that was over 0.04 eV lower with no O–O or metal–metal bond. A wider search can still find lower ones. A sputtered or ALD film isn't made so, and its structure may differ.", "known_errors": "At 34 sites r²SCAN's search was repeated with twice the effort and another seed. Of their 60 forms, 49 kept their energy within 0.05 eV. Seven came out lower, by up to 0.4 eV (about 30% of r²SCAN's gap), and four higher, by up to 0.75. Forms in five compositions were relaxed again in cells eight times as large, in r²SCAN at the lower cutoff and with no new search. Some bare vacancies then gave their electrons to the band, and fell by 0.4 to 1.5 eV (30% of r²SCAN's gap or more), so the small cell can hold forms that a film wouldn't. They were all three neutral ones whose filled level lay within 0.3 eV of the conduction edge, three of 13 from there to 0.7, and seven of nine at +1 within 0.6, but none of 13 deeper forms. With electrons kept at the defect, 39 levels moved by 0.05 eV (root mean square; 4% of that gap), and 81 formation energies by 0.06, but 20 others, in which more than five atoms move over 0.5 Å, by 0.18 (15%). At the same structures, 16 r²SCAN levels differed in VASP by 0.04 eV, and 40 formation energies by 0.07 (root mean squares; 3 and 5% of the gap). From each method's conduction edge, 29 levels lay on average 0.57 eV higher in r²SCAN than in the RPA with G₀W₀'s edge, and 0.40 higher in HSE06 (19 and 14% of G₀W₀'s gap). DD-PBE0's and HISS's differed from the RPA's by 2 and 5% of it (root mean squares), though their gaps are 17% wider. Those tests were made before starts that rearrange the film were added at −1. With about twice the starts, that form's energy then stayed within 0.05 eV at 11 of 16 sites, fell at two, by up to 0.7 eV (about half of r²SCAN's gap), and rose at three, by up to 0.5. In cells eight times as large, 20 forms with two electrons trapped beside one H were relaxed again too. Five of the nine whose filled level lay over r²SCAN's conduction edge or within 0.3 eV of it gave them to the band, but none of 11 deeper ones. With their electrons kept, their levels moved by 0.05 eV (root mean square; 3% of r²SCAN's gap). ", "lab_check": "We found no measured thermodynamic level or formation energy of this defect in an amorphous film, so those and their trends with composition are unchecked. In crystalline ZnO, r²SCAN makes H on an O site a shallow donor, as is observed. Five of hydrogen's harmonic wavenumbers in crystalline ZnO and In₂O₃ were 5.3% from measured ones in r²SCAN (root mean square, with the stretches' anharmonicity taken out), which just misses our bar of 5%. This defect's two were 8% low and 5% high. HSE06's gap of amorphous InGaZnO₄ is 21% under measured ones, and DD-PBE0's and HISS's are 8 to 9% over.", "cell": {"atoms": "Ga48 Zn24 O96", "side_Å": 12.84, "film's_density_g/cm³": 5.08}, "site": "cell 6, site 108 (Ga2Zn), an O that was chosen at random, apart from its cell's others", "that_O_in_the_perfect_film": {"its_metals_(and_how_many_O_each_has)": "Ga at 1.83 Å (4 O), Zn at 1.93 Å (4 O), Ga at 2.10 Å (5 O)", "Bader_charge_e": -1.3, "electron's_potential_energy_over_the_mean_at_O_eV": 0.52, "atoms_within_3.5_Å_xyz": "O 0.00 0.00 0.00; Ga 1.41 1.17 0.14; Zn 0.09 -0.93 -1.69; Ga -2.09 -0.22 0.15; O -1.85 -1.37 -1.35; O 0.72 2.34 -1.23; O -1.77 -0.80 1.95; O -2.26 1.67 -0.10; O 3.04 0.33 -0.35; Ga -0.92 2.93 -0.55; O 1.71 -2.02 -1.78; O 1.59 2.33 1.52; Ga -0.31 -1.74 2.69; O 1.08 -2.60 1.83"}, "cell's_gap_eV": {"r²SCAN": 2.04, "HSE06": 3.28, "DD-PBE0": 4.63, "HISS": 4.24, "HSE06, relaxed": 3.31}, "calculated_static_permittivity_in_the_correction": 10.4, "charges": [{"charge": "+1", "starting_structures": "26", "hydrogen_is": "H on metal", "hydrogen": [{"nearest_O_Å": 2.594, "its_metals": "Ga at 1.65 Å (3 O), Zn at 1.84 Å (3 O)", "Bader_charge_e": -0.44}], "from_the_chosen_site_Å": 0.48, "film's_change": {"furthest_move": "Ga by 0.35 Å"}, "atoms_within_3.5_Å_xyz": "H 0.00 0.00 0.00; Ga 1.06 1.25 0.13; Zn -0.35 -0.85 -1.60; O 0.17 2.28 -1.23; O 2.66 0.41 -0.31; O -2.21 -1.22 -1.18; O 1.24 -1.93 -1.64; Ga -2.92 -0.22 0.22; O -2.22 -0.66 1.93; O 1.13 2.40 1.51; O 0.55 -2.53 1.88; O -2.73 1.66 -0.04; Ga -1.41 2.97 -0.49; Ga -0.84 -1.71 2.76; Ga 2.84 -1.04 -1.49", "H's_wavenumbers_cm⁻¹": [1608, 840, 725], "formation_energy_eV": {"r²SCAN": 3.35, "HSE06": 3.47, "DD-PBE0": 4.05, "HISS": 4.02, "HSE06, relaxed": 3.48}, "of_which_the_images'_correction_in_r²SCAN_eV": 0.15, "to_add_for_a_free_energy_eV": {"for its O, against 0.2 bar of O₂": {"100 °C": -0.39}, "for its H, against 0.05 bar of H₂": {"100 °C": 0.31, "250 °C": 0.43}, "note": "Those two gases can't be in equilibrium together. In H₂, water sets a far lower potential for O, which wasn't calculated."}}, {"charge": "0", "starting_structures": "11, of which 5 gave electrons to the conduction band and 1 trapped their charge elsewhere in the film", "hydrogen_is": "H on metal", "hydrogen": [{"nearest_O_Å": 2.577, "its_metals": "Ga at 1.69 Å (2 O), Zn at 1.83 Å (4 O)", "Bader_charge_e": -0.43}], "trapped_electrons": {"of_the_highest_filled_level": "Ga with 2 O has 38% (and gains 0.72 e), Zn with 4 O has 4% (and gains 0.03 e)", "closest_of_those_metals": "Ga–Zn at 3.21 Å, against 3.08 in the perfect film"}, "from_the_chosen_site_Å": 0.49, "film's_change": {"furthest_move": "Ga by 1.06 Å", "move_over_0.5_Å": "1 Ga, 1 O and 1 Zn", "bonds_broken": "1 Ga–O", "bonds_made": "1 Zn–O"}, "trapped_electrons'_Kohn–Sham_level_eV": {"r²SCAN": -0.14, "HSE06": -0.69, "DD-PBE0": -1.82, "HISS": -1.22, "HSE06, relaxed": -0.74}}, {"charge": "−1", "starting_structures": "60, of which 24 gave electrons to the conduction band, 15 were passed over, as undoing such a form left the glass itself lower, 4 went to another place or bonding and 1 trapped their charge elsewhere in the film", "hydrogen_is": "H on metal", "hydrogen": [{"nearest_O_Å": 2.318, "its_metals": "Zn at 1.75 Å (2 O), Ga at 1.82 Å (4 O), Zn at 2.19 Å (4 O)", "Bader_charge_e": -0.49}], "trapped_electrons": {"of_the_highest_filled_level": "Ga with 3 O has 23% (and gains 0.74 e), Zn with 2 O has 18% (and gains 0.54 e)", "closest_of_those_metals": "Ga–Zn at 2.42 Å, against 3.08 in the perfect film"}, "from_the_chosen_site_Å": 2.27, "film's_change": {"furthest_move": "Zn by 1.19 Å", "move_over_0.5_Å": "1 Zn", "bonds_broken": "1 Zn–O"}, "atoms_within_3.5_Å_xyz": "H 0.00 0.00 0.00; Zn 0.82 1.08 -1.11; Ga 0.23 0.34 1.77; Zn -1.06 -1.11 -1.57; O 1.80 -0.65 1.31; O -1.28 1.53 1.28; O -1.17 0.93 -1.89; O 0.62 -2.07 -1.36; Ga 1.74 -2.04 0.14; Ga -1.89 1.88 -0.47; O -0.60 -1.05 2.65; O 2.24 0.06 -2.12; O -2.88 -1.51 -1.00", "H's_wavenumbers_cm⁻¹": [1300, 995, 867], "trapped_electrons'_Kohn–Sham_level_eV": {"r²SCAN": -1.03, "HSE06": -1.79, "DD-PBE0": -2.97, "HISS": -2.41, "HSE06, relaxed": -1.76}, "of_which_the_images'_correction_in_r²SCAN_eV": 0.11, "to_add_for_a_free_energy_eV": {"for its O, against 0.2 bar of O₂": {"100 °C": -0.39}, "for its H, against 0.05 bar of H₂": {"100 °C": 0.31}, "note": "Those two gases can't be in equilibrium together. In H₂, water sets a far lower potential for O, which wasn't calculated."}}], "level_(+1/−1)_from_the_conduction_edge_eV": {"r²SCAN": 0.6, "HSE06": 0.34, "DD-PBE0": -0.18, "HISS": 0.06, "HSE06, relaxed": 0.32}, "formation_energy_of_this_site's_vacancy_with_no_H,_before_any_settling_elsewhere,_by_charge_eV": {"+2": {"r²SCAN": 4.0, "HSE06": 4.34, "DD-PBE0": 5.48, "HISS": 5.26, "HSE06, relaxed": 4.38}, "0": {"r²SCAN": 3.53, "HSE06": 3.34, "DD-PBE0": 3.45, "HISS": 3.69, "HSE06, relaxed": 3.34}}, "energy_of_filling_it_from_H₂,_for_each_H,_with_electrons_at_the_conduction_edge_eV": {"from charge 0 to +1": {"r²SCAN": -0.18, "HSE06": 0.12, "DD-PBE0": 0.61, "HISS": 0.33, "HSE06, relaxed": 0.14}, "from charge +2 to +1": {"r²SCAN": -0.65, "HSE06": -0.88, "DD-PBE0": -1.43, "HISS": -1.24, "HSE06, relaxed": -0.9}}, "notes": ["At charge 0, in r²SCAN, the highest filled level lies over the conduction edge or within 0.6 eV of it, so in a larger cell the band may take its electrons."], "note_on_the_runs": "A run of rough relaxations has up to four, with the time of all and the steps of the longest.", "run_times": ["rough r²SCAN relaxations of a search, in our DFT code, 47 runs (168 atoms): 71 to 2,840 s each on 4 vCPUs (AMD EPYC, Intel Xeon).", "relaxations with a learned potential, and not DFT, 2 runs (168 atoms): 5 to 7 s each on one shared H100.", "r²SCAN relaxation and single point, in our DFT code, 4 runs (168 atoms): 184 to 405 s each on 8 vCPUs (AMD EPYC, Intel Xeon).", "single points in HSE06, DD-PBE0, HISS, with the search for lower states, in our DFT code, 4 runs (168 atoms): 37 to 121 s each on one H100.", "HSE06 relaxation and single point, in our DFT code, 4 runs (168 atoms): 20 to 55 s each on one H100.", "r²SCAN force constants by finite differences, in our DFT code, 3 runs (168 atoms): 277 to 325 s each on 8 vCPUs (AMD EPYC, Intel Xeon).", "the molecule O₂ in each method, in our DFT code (2 atoms): 43 s on one H200.", "the molecule H₂ in each method, in our DFT code (2 atoms): 56 s on one H200.", "single points in r²SCAN, HSE06, DD-PBE0, HISS, with the search for lower states, in our DFT code (168 atoms): 120 s on one H100.", "single points in HSE06, with the search for lower states, in our DFT code (168 atoms): 36 s on one H100."]}